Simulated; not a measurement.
{"material": "YSn₃ on AlGaN₂(000-1)", "family": "contacts to nitride semiconductors", "design": {"semiconductor": "AlGaN2", "face": "(000-1)", "contact": "YSn3"}, "name": "YSn₃ on AlGaN₂(000-1)", "semiconductor": "AlGaN2", "semiconductor_face": "(000-1)", "contact": "YSn3", "contact_structure": "relaxed from COD 4343790", "contact_space_group": "Pm-3m", "spin": "none, so any magnetic order is left out", "terminating_element": null, "segregated_element": null, "method": "Periodic cells of alternating semiconductor and contact, each with two interfaces and its own orientation of the contact, which takes the strain. The learned potential PET-MAD chose each cell's endings and arrangement. Our DFT code then relaxed all but the semiconductor's middle in r²SCAN (PAW, 480 eV). A barrier joins r²SCAN's Fermi level to the bulk's HSE06 band edges through the electrostatic potential in that middle, with spin–orbit coupling in the valence edge. It is the named face's, and the interface energy is the mean of that face's and the opposite one's. The interface energy is against the bulk semiconductor and the strained contact, whose strain energy is the learned potential's, at the chemical potentials given, which are in the middle of any range that is left free, and against the pure element for any added atoms. That with no reservoir has each cell at the potentials that favour it least, of those that the two crystals allow with the difference between the two mixed elements held as given. A relaxation has settled once its forces are under 0.12 eV/Å and the next step promises under 0.03 eV, or once they are under 0.35 eV/Å and two steps have gained under 0.03 eV.", "check_against_measurements": {"summary": "This method failed its comparison with measurements on such contacts. Against published electron barriers of 13 contacts on GaN and AlN, it was 1.16 eV off (root mean square), though studies of n-type and p-type layers differ by more than that among themselves. Within one study, the difference between two contacts was 1.00 eV off, which is worse than the 0.42 eV of predicting none. AlGaN₂, BN, most compounds and interface energies are unchecked. That comparison came before the search was made to favour stoichiometric faces, and a rerun of most of its cases was still worse than predicting none. The calculated gaps of GaN and AlN are 3.15 and 5.61 eV, against a measured 3.43 (Liu et al., MRS Proceedings) and 6.02 (Physical Review B 82, 075208, 2010). So these values are this method's, and aren't known to be a real contact's.", "properties": {}}, "notes": ["with one cell, the barrier is that of the arrangement found, and another search could give a different one", "across this face the ordered alloy is a stack of pure planes, and each face is tried with only three of its four endings, so which parent compound's layer the contact meets, and a surplus of up to a plane, needn't be a preference", "on this polar face the barrier is rough, as the potential's slope in the semiconductor's middle is followed in a straight line to the face", "every interface is clean and at 0 K; the search lets the outer 3 to 4 Å of each crystal mix, which for a reactive metal can take up most or all of the contact, as that may be only 11 Å thick", "the search is short and can miss the lowest arrangement, and the barriers have no image lowering or band bending", "the k-mesh is shifted to leave out the zone's centre, so states at a band's very edge aren't sampled; a negative barrier means that the Fermi level lies in the band, and its size is rough", "VASP supplied the band edges' small steps from the k-mesh to the true extrema, and the spin–orbit shift", "the two mixed elements' chemical potentials differ as the energies of formation of AlN and GaN do, or as nearly as the contact allows", "in choosing the cells, any more or less N than a stoichiometric face has was priced at whichever end of the semiconductor's range of chemical potentials favours it least", "AlGaN₂ is an ordered crystal, which stands for the alloy with equal parts", "the search could add or remove outer atoms, so the element that meets the contact needn't be the one that usually ends this face"], "electron_barrier_eV": 1.69, "hole_barrier_eV": 2.5, "hse06_band_gap_eV": 4.18, "interface_energy_J_per_m2": 0.43, "interface_energy_with_no_reservoir_J_per_m2": 0.82, "values_are": "means over the cells", "cells_without_a_result": 0, "barrier_standard_error_eV": 0.27, "barrier_standard_error_is": "from the 0.27 eV by which such a contact's cells usually scatter", "chemical_potentials_against_the_elements_eV": {"Al": -2.6, "Ga": -0.65, "N": -0.65, "Y": -1.0, "Sn": -0.33}, "cells": [{"contact_face": "(111)", "contact_strains_percent": [-5.3, -5.3], "area_angstrom2": 34.3, "formula": "Al16Ga16N32Sn13Y6", "electron_barrier_eV": 1.69, "hole_barrier_eV": 2.5, "interface_energy_J_per_m2": 0.43, "rough_electron_barrier_at_the_opposite_face_eV": 1.39, "k_mesh": [6, 6, 1], "largest_force_eV_per_angstrom": 0.093, "relaxation_settled": true, "thickest_mixed_layer_angstrom": 0.0, "contact_atoms": 19, "contact_atoms_over_3.6_angstrom_from_the_semiconductors": 13, "structure_from_the_learned_potential": {"lattice_angstrom": [[6.291, 0.0, 0.0], [3.145, 5.448, 0.0], [0.81, 0.499, 35.372]], "species": ["Sn", "Sn", "Sn", "Y", "Sn", "Sn", "Sn", "Y", "N", "Ga", "Ga", "Ga", "N", "N", "N", "Ga", "Al", "Al", "Al", "Al", "N", "N", "N", "N", "Ga", "Ga", "Ga", "Ga", "N", "N", "N", "N", "Al", "Al", "Al", "Al", "N", "N", "N", "N", "Ga", "Ga", "Ga", "Ga", "N", "N", "N", "N", "Al", "Al", "Al", "Al", "N", "N", "N", "N", "Ga", "Ga", "Ga", "Ga", "N", "N", "N", "N", "Al", "Al", "Al", "Al", "N", "N", "N", "N", "Y", "Sn", "Y", "Sn", "Sn", "Y", "Sn", "Sn", "Y", "Sn", "Sn"], "cartesian_positions_angstrom": [[3.066, -0.088, -14.343], [6.063, -0.124, -14.109], [7.742, 2.716, -14.334], [4.65, 2.69, -13.394], [6.324, 3.656, -10.741], [4.702, 0.866, -10.706], [9.394, 3.648, -10.708], [7.85, 0.906, -11.758], [7.862, 2.752, -7.29], [3.163, 3.618, -8.026], [6.272, 3.619, -8.034], [1.573, 0.905, -7.618], [3.172, -0.017, -7.291], [4.719, 2.723, -7.283], [3.12, 5.431, -7.288], [4.719, 0.928, -8.025], [-0.02, -0.013, -5.365], [7.864, 2.748, -5.366], [6.314, 5.434, -5.366], [4.719, 2.723, -5.39], [4.718, 0.909, -4.815], [6.289, 3.629, -4.814], [1.573, 0.906, -4.862], [3.147, 3.63, -4.815], [4.718, 0.908, -2.846], [6.291, 3.632, -2.846], [1.573, 0.908, -2.846], [3.145, 3.632, -2.846], [0.0, 0.0, -2.178], [7.864, 2.724, -2.178], [6.291, 5.448, -2.178], [4.718, 2.724, -2.178], [0.0, 0.0, -0.286], [7.864, 2.724, -0.286], [6.291, 5.448, -0.286], [4.718, 2.724, -0.286], [4.718, 0.908, 0.286], [6.291, 3.632, 0.286], [1.573, 0.908, 0.286], [3.145, 3.632, 0.286], [4.718, 0.908, 2.252], [6.291, 3.632, 2.252], [1.573, 0.908, 2.252], [3.145, 3.632, 2.252], [0.0, 0.0, 2.919], [7.864, 2.724, 2.919], [6.291, 5.448, 2.919], [4.718, 2.724, 2.919], [0.002, 0.001, 4.803], [7.865, 2.723, 4.804], [6.29, 5.45, 4.804], [4.719, 2.725, 4.805], [4.718, 0.907, 5.392], [6.292, 3.633, 5.391], [1.572, 0.908, 5.402], [3.145, 3.633, 5.392], [6.302, 3.64, 7.335], [4.719, 0.897, 7.336], [3.135, 3.64, 7.337], [1.57, 0.909, 7.357], [6.296, 5.447, 8.036], [7.864, 2.732, 8.038], [4.719, 2.726, 7.998], [9.428, 5.445, 8.044], [4.728, 2.728, 9.834], [3.129, 0.015, 9.913], [1.577, 2.708, 9.917], [9.448, 5.455, 9.929], [1.568, 0.909, 10.439], [6.291, 3.634, 10.618], [4.717, 0.912, 10.626], [3.148, 3.632, 10.629], [7.796, 4.522, 12.326], [1.652, 0.943, 12.656], [4.626, 2.695, 12.574], [6.082, 3.578, 15.2], [4.456, 0.829, 15.128], [1.282, 0.81, 16.07], [2.909, 3.529, 15.122], [6.084, 1.818, 18.692], [7.671, 4.486, 17.811], [3.09, 1.839, 18.451], [4.567, 4.448, 18.684]]}, "structure_relaxed_in_r2scan": {"lattice_angstrom": [[6.291, 0.0, 0.0], [3.145, 5.448, 0.0], [0.457, 0.29, 35.46]], "species": ["Sn", "Sn", "Sn", "Y", "Sn", "Sn", "Sn", "Y", "N", "Ga", "Ga", "Ga", "N", "N", "N", "Ga", "Al", "Al", "Al", "Al", "N", "N", "N", "N", "Ga", "Ga", "Ga", "Ga", "N", "N", "N", "N", "Al", "Al", "Al", "Al", "N", "N", "N", "N", "Ga", "Ga", "Ga", "Ga", "N", "N", "N", "N", "Al", "Al", "Al", "Al", "N", "N", "N", "N", "Ga", "Ga", "Ga", "Ga", "N", "N", "N", "N", "Al", "Al", "Al", "Al", "N", "N", "N", "N", "Y", "Sn", "Y", "Sn", "Sn", "Y", "Sn", "Sn", "Y", "Sn", "Sn"], "cartesian_positions_angstrom": [[3.137, -0.05, -14.444], [6.179, -0.065, -14.272], [7.816, 2.741, -14.443], [4.706, 2.716, -13.363], [6.33, 3.653, -10.724], [4.74, 0.844, -10.719], [9.392, 3.682, -10.719], [7.898, 0.927, -11.794], [7.857, 2.751, -7.28], [3.164, 3.616, -8.057], [6.259, 3.614, -8.063], [1.566, 0.905, -7.63], [3.165, -0.019, -7.28], [4.711, 2.72, -7.273], [3.114, 5.43, -7.277], [4.713, 0.932, -8.057], [-0.025, -0.015, -5.376], [7.86, 2.747, -5.378], [6.309, 5.433, -5.378], [4.714, 2.722, -5.404], [4.715, 0.907, -4.798], [6.286, 3.63, -4.798], [1.57, 0.906, -4.834], [3.143, 3.629, -4.798], [4.718, 0.908, -2.846], [6.291, 3.632, -2.846], [1.573, 0.908, -2.846], [3.145, 3.632, -2.846], [0.0, 0.0, -2.178], [7.864, 2.724, -2.178], [6.291, 5.448, -2.178], [4.718, 2.724, -2.178], [0.0, 0.0, -0.286], [7.864, 2.724, -0.286], [6.291, 5.448, -0.286], [4.718, 2.724, -0.286], [4.718, 0.908, 0.286], [6.291, 3.632, 0.286], [1.573, 0.908, 0.286], [3.145, 3.632, 0.286], [4.718, 0.908, 2.252], [6.291, 3.632, 2.252], [1.573, 0.908, 2.252], [3.145, 3.632, 2.252], [0.0, 0.0, 2.919], [7.864, 2.724, 2.919], [6.291, 5.448, 2.919], [4.718, 2.724, 2.919], [-0.004, -0.001, 4.815], [7.858, 2.72, 4.815], [6.284, 5.447, 4.815], [4.713, 2.722, 4.815], [4.712, 0.905, 5.382], [6.286, 3.63, 5.382], [1.566, 0.906, 5.394], [3.138, 3.63, 5.382], [6.289, 3.634, 7.344], [4.706, 0.893, 7.345], [3.125, 3.633, 7.345], [1.56, 0.904, 7.369], [6.284, 5.441, 8.014], [7.852, 2.727, 8.015], [4.707, 2.72, 7.979], [9.417, 5.44, 8.014], [4.706, 2.719, 9.84], [3.122, 0.0, 9.923], [1.559, 2.71, 9.925], [9.426, 5.445, 9.925], [1.554, 0.902, 10.398], [6.275, 3.627, 10.57], [4.7, 0.906, 10.568], [3.133, 3.622, 10.569], [7.837, 4.538, 12.398], [1.531, 0.887, 12.597], [4.687, 2.727, 12.602], [6.274, 3.649, 15.227], [4.716, 0.876, 15.165], [1.579, 0.939, 15.887], [3.1, 3.682, 15.168], [6.315, 1.902, 18.575], [7.886, 4.583, 17.92], [3.305, 1.939, 18.343], [4.777, 4.568, 18.58]]}}], "notes_on_the_results": {"notes": ["the search could add or remove atoms at the chemical potentials given, as if from a reservoir, and the interface energy includes what that gained; had the two crystals been their only source, with pure elements left over or the alloy's proportions shifted, the same cells would give 0.82 J/m², or less if those elements reacted in turn"]}, "run_times": ["structure search with the learned potential PET-MAD, 2 runs (83 to 91 atoms): 351 to 475 s each on 16 vCPUs (AMD EPYC, Intel Xeon).", "r²SCAN relaxation in our DFT code (83 atoms): 364 s on 16 vCPUs (Intel Xeon).", "r²SCAN single point in our DFT code (83 atoms): 145 s on 16 vCPUs (AMD EPYC)."]}